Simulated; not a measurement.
{"formula": "Li3Sc3TiS8", "space_group": "R-3m", "property": "relaxed structure and formation energy", "method": {"name": "r²SCAN", "program": "dft", "known_error": "On compounds other than oxides and halides in our tests, it missed measured formation enthalpies by 0.06 eV per atom and volumes by 1.6% on average. Its competing phases and elements may have used any of our builds. Put on one zero, their energies agreed within 0.13 meV per atom in nine of ten, but about one magnetic run in fifty ended in another state."}, "notes": ["A learned potential took the relaxation's first steps, and DFT finished it. No distortion of lower symmetry was looked for, except any that an order of spins or orbitals brings, so the crystal may be unstable against one.", "The hull is built from a list of measured and predicted phases of these elements, in the same method. Most of those were relaxed by a learned potential and then loosely by DFT, which in a few left the potential's cell as it was.", "In our tests the cohesive energies of 22 transition metals missed by 0.4 eV per atom on average, and a compound carries its elements' errors in proportion.", "A label such as S1 counts that element's sites, in the structure's order.", "The formation energy is relative to bcc Li, hcp Sc (ferromagnetic in r²SCAN, unlike the real metal; the moments lower that metal by about 40 meV per Sc atom), ω-Ti (lower in r²SCAN than its usual form) and orthorhombic S₈.", "Our list of phases has no other structure of this formula, so none was compared.", "The gap in r²SCAN is typically 20 to 30% too narrow, by our tests."], "values": {"formation_energy_eV_per_atom": -1.909, "energy_above_hull_meV_per_atom": 9, "cohesive_energy_eV_per_atom": 4.92, "band_gap_eV": 1.21, "gap_is_direct": true, "least_direct_gap_eV": 1.21, "density_g_per_cm3": 2.72, "volume_Å3_per_atom": 18.7, "magnetic_order": "none", "dimensions_of_bonding": 3, "is_polar": false, "nearest_neighbours_Å": {"Ti–S": 2.46, "Sc–S": 2.57, "Li–S": 2.63}, "neighbours": {"Li": "6 S at 2.63 Å [LiS₆ octahedron, angles 83 to 97°]", "Sc": "6 S at 2.57 Å [ScS₆ octahedron, angles 85 to 95°]", "Ti": "6 S at 2.46 Å [TiS₆ octahedron]", "S1": "3 Sc at 2.57 Å and 3 Li at 2.63 Å", "S2": "1 Ti at 2.46 Å, 2 Sc at 2.57 Å and 2 Li at 2.63 Å"}, "shortest_distances_of_other_pairs_Å": {"Li–Li": 3.65, "Sc–Sc": 3.65, "Sc–Ti": 3.65, "Li–Sc": 3.7, "Li–Ti": 3.7}, "lowest_mixture_of_other_formulas": [{"formula": "LiScS2", "space_group": "R-3m", "share_of_atoms": 0.8, "formation_energy_eV_per_atom": -2.023, "structure_is_from": "the Materials Project"}, {"formula": "TiS2", "space_group": "P-3m1", "share_of_atoms": 0.2, "formation_energy_eV_per_atom": -1.498, "structure_is_from": "the Materials Project"}], "energy_above_that_mixture_meV_per_atom": 9}, "structure": {"cell": {"a": 7.292, "c": 18.274}, "sites": [["Li", "9d", 0.5, 0, 0.5], ["Sc", "9e", 0.5, 0, 0], ["Ti", "3a", 0, 0, 0], ["S", "6c", 0, 0, 0.253], ["S", "18h", 0.1595, 0.8405, 0.0772]], "relaxed_in": "r²SCAN", "before_relaxation": {"source": "a calculated one from the Alexandria database", "space_group": "R-3m", "cell": {"a": 7.297, "c": 18.355}, "sites": [["Li", "9d", 0.5, 0, 0.5], ["Sc", "9e", 0.5, 0, 0], ["Ti", "3a", 0, 0, 0], ["S", "6c", 0, 0, 0.2527], ["S", "18h", 0.1595, 0.8405, 0.0773]]}}, "notes_on_the_results": {"notes": ["Through its 6 S, Li shares edges with 4 Li, 4 Sc and 2 Ti, and corners with 6 Sc. Through its 6 S, Sc shares edges with 4 Li, 4 Sc and 2 Ti, and corners with 6 Li. Through its 6 S, Ti shares edges with 6 Li and 6 Sc.", "No moments survive from a start with parallel spins.", "The band gap is direct, at Γ."]}, "run_times": {"relaxation_and_ground_state": ["The learned potential PET-MAD, first guess at the structure, which DFT may not use (15 atoms): 19 s on 4 vCPUs (AMD EPYC).", "r²SCAN single point, 2 runs (15 atoms): 12 s (5×5×5 k-mesh) and 34 s (50 k-points, spin-polarised) on 4 vCPUs (Intel Xeon).", "r²SCAN relaxation (15 atoms, 50 k-points, 5 steps): 20 s on 4 vCPUs (Intel Xeon).", "r²SCAN single point with band energies, 2 runs (15 atoms, 50 k-points): 8 s (bands at 3 k-points) and 12 s (bands at 32 k-points) on 4 vCPUs (Intel Xeon).", "Together these used 7.0 vCPU-minutes."]}}